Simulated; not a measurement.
{"material": "amorphous As₄₃S₅₇", "nominal_atomic_percent": {"As": 43.0, "S": 57.0}, "how_its_cells_were_made": "A learned potential (a NEP) cooled 6 melts of about 100 atoms (starting temperature 1200 K) at 0.7 K/ps, under 0.3 GPa, and another, PET-MAD, annealed them. VASP, in r²SCAN+rVV10 without spin, then relaxed each glass's atoms and volume at 0 K. The melts were cooled under a load, which was chosen to bring six trial glasses near their measured densities. So fast a quench leaves more disorder than a real glass has, and the composition may really crystallise or unmix.", "cell": "Number 1 of 6. One cell's values scatter about the glass's.", "atoms_in_the_cell": {"As": 42, "S": 56}, "structure": {"method": "A learned potential's quench, last relaxed in r²SCAN+rVV10 by our DFT code.", "cubic_cell_side_angstrom": 13.862, "positions_angstrom": {"As": [[0.13, 10.83, 10.05], [1.35, 8.02, 12.6], [4.25, 4.18, 7.06], [3.62, 6.36, 2.71], [5.57, 0.83, 12.76], [5.31, 0.91, 7.91], [5.48, 9.69, 9.59], [12.44, 9.77, 12.78], [10.39, 3.25, 3.18], [7.83, 12.26, 7.88], [9.16, 7.55, 5.04], [11.78, 9.68, 10.34], [10.11, 10.86, 5.52], [10.86, 0.67, 12.74], [4.76, 2.66, 9.7], [10.48, 7.52, 13.34], [11.07, 2.17, 10.66], [1.63, 2.99, 3.75], [10.68, 12.27, 11.61], [4.97, 11.53, 6.98], [6.37, 12.95, 0.48], [13.31, 2.73, 13.3], [1.55, 7.02, 5.78], [3.02, 12.61, 11.53], [8.38, 9.8, 11.51], [12.54, 7.24, 7.99], [5.54, 7.62, 12.36], [0.91, 0.34, 8.94], [6.0, 7.48, 4.81], [2.7, 9.51, 1.31], [11.84, 6.42, 2.12], [7.6, 6.38, 11.66], [12.77, 9.21, 4.14], [7.82, 3.06, 11.05], [9.87, 1.55, 7.27], [9.01, 0.32, 1.87], [8.31, 1.35, 5.24], [0.79, 13.49, 3.36], [1.75, 4.99, 0.17], [1.66, 11.86, 6.42], [13.65, 5.27, 5.19], [10.83, 4.49, 6.64]], "S": [[13.07, 12.71, 9.16], [9.89, 0.31, 3.97], [7.68, 9.08, 9.5], [5.18, 2.28, 6.13], [6.86, 12.07, 5.83], [13.27, 10.68, 2.35], [1.12, 7.86, 1.02], [1.72, 2.8, 13.39], [7.53, 6.42, 6.15], [12.68, 4.99, 8.05], [10.8, 11.12, 13.56], [12.41, 10.63, 5.84], [11.71, 2.49, 6.18], [12.06, 5.89, 13.78], [3.85, 4.84, 1.03], [8.57, 3.47, 4.53], [3.1, 9.47, 12.93], [8.42, 12.09, 11.32], [0.93, 7.66, 7.83], [9.19, 3.6, 7.94], [9.89, 5.41, 2.62], [0.82, 13.82, 5.61], [2.87, 3.17, 8.56], [10.03, 12.35, 7.25], [13.08, 3.0, 11.01], [2.19, 5.98, 12.03], [8.44, 6.71, 13.75], [6.76, 0.4, 2.29], [10.71, 8.33, 1.6], [6.39, 9.72, 12.63], [12.48, 7.5, 10.23], [0.09, 11.39, 12.25], [4.56, 8.32, 1.98], [7.55, 0.67, 8.48], [2.89, 13.34, 13.74], [12.64, 12.52, 2.9], [1.95, 0.68, 10.94], [0.53, 4.85, 3.03], [7.75, 1.25, 12.44], [9.29, 9.15, 6.69], [3.62, 11.67, 5.2], [9.84, 3.79, 11.73], [4.22, 12.22, 0.94], [7.67, 8.41, 3.56], [6.52, 4.48, 12.26], [5.76, 4.43, 8.73], [13.03, 0.49, 13.31], [13.78, 1.68, 3.01], [2.59, 12.83, 8.27], [1.11, 8.8, 4.43], [4.55, 7.77, 10.3], [4.99, 9.28, 7.41], [5.54, 5.58, 3.62], [5.19, 13.11, 11.13], [1.07, 3.56, 5.91], [9.42, 2.48, 1.29]]}}, "density": {"method": "The volume that VASP's r²SCAN+rVV10 gave after the learned potential's quench.", "known_error": "It was about 4% under the measured density in 32 chalcogenide glasses and films.", "g_per_cm3": 3.08}, "thermal_conductivity": {"method": "Calculated by the harmonic theory of Allen and Feldman, in r²SCAN+rVV10 without spin, by our plane-wave PAW DFT code. That relaxed the cell's atoms again at its volume, to 0.003 eV/Å, and found its force constants by perturbation theory, at 300 eV and Γ. They were interpolated to 4×4×4 wavevectors, with the long-ranged forces of the Born charges. A mode's diffusivity sums its couplings to the others by the heat flux, and we gave that sum's delta function a Gaussian's standard deviation of 0.56 meV, which is four spacings of the lower half of the modes. The modes have Bose–Einstein statistics, and the structure is frozen at every temperature. Anharmonicity, the long free paths of sound waves, any electrons' heat and a film's interfaces are left out.", "known_error": "It usually reads low, and it failed its check on changes. For about 35 chalcogenide glasses and films at room temperature, it gave a median of about 0.75 of the measured value, and 0.6 to 1.15 for eight in ten. Most bulk selenides read about 0.7, as did Ge₂Sb₂Te₅, the best-measured film, while one laboratory's films and two Te-rich glasses mostly read high. It followed the changes among bulk Ge–Ga–Se glasses, but among like tellurides it did worse than assuming none. Other temperatures are unchecked, and many such glasses soften or crystallise below 600 K.", "at_300_k_w_per_m_k": 0.191, "along_x_y_and_z_at_300_k_w_per_m_k": [0.187, 0.231, 0.155], "by_temperature_w_per_m_k": {"100 K": 0.157, "150 K": 0.174, "200 K": 0.183, "250 K": 0.188, "300 K": 0.191, "400 K": 0.194, "500 K": 0.196, "600 K": 0.197}}, "dielectric_response": {"method": "Perturbation theory in r²SCAN+rVV10 by our DFT code, on one shifted k-point, with the ions' part from the harmonic modes at Γ. One soft mode can dominate that part in a cell.", "known_error": "These weren't checked against measurements, and defect levels in a quenched cell's gap can inflate them. In 99 chalcogenide cells the electronic constant was a median 6% above that of a method in VASP, and the static one 9%.", "electronic_dielectric_constant": 6.12, "static_dielectric_constant": 8.29, "mean_born_charges_e": {"As": 1.64, "S": -1.23}}, "run_times": ["r²SCAN+rVV10 relaxation, perturbation theory with a field and Allen–Feldman sums in our DFT code (98 atoms): 700 s on 16 vCPUs (AMD EPYC)."]}